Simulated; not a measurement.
{"formula": "Cs4ZnH6", "space_group": "Cm", "property": "orbital make-up of the electronic states", "method": {"name": "r²SCAN+rVV10, with Löwdin's projections of the states", "program": "our DFT code", "known_error": "In our tests on 61 crystals, our DFT code and VASP agreed within 0.05 eV on a centre and 1 point on a share nine times in ten, but another choice of orbitals often changes a share by 10 to 60% of itself, and typically moves a centre by 0.1 eV, or by 0.3 for an early metal's d and 0.7 for a metal's p."}, "notes": ["Our DFT code projects the states on free atoms' orbitals, made orthogonal by Löwdin's method, and our own script averages over energy, so counts and shares are approximate.", "A shell's centre is the mean energy of the middle 80% of its filled states, over all its element's atoms, and its marks are the means around their 10% and 90% points. Its count includes its share of the bonds, so a formally empty shell has one too.", "In our tests against measurement (in arXiv:1505.05245 and arXiv:2007.11150), r²SCAN put the d states of Zn and Cd 1.6 to 3.2 eV too high.", "Energies are from the valence-band top, and states are counted down to −12 eV, or −17 for Cs 5p and Zn 3d. A shell may have gaps between its marks, so its centre is a mean and needn't be a level. Weight in a distant band can pull a mark far out, and the centre too.", "The shares of the highest filled and the lowest empty state are means over any states that are degenerate with them. Those within 0.3 eV can differ, since a flatter band nearby can outweigh that state.", "The empty d shell of Cs isn't projected on, so the other atoms' shares take in part of that weight.", "These states are calculated without spin–orbit coupling, which would split Cs 5p.", "The remaining notes are on the crystal's structure and ground state.", "The gap in r²SCAN+rVV10 is typically 20 to 30% too narrow, by our tests."], "caution": "Some of these results are doubtful; see the notes after them.", "values": {"filled_shells": {"Cs 5p": {"electrons_per_atom": 6.0, "centre_eV": -8.4, "lower_mark_eV": -9.0, "upper_mark_eV": -8.0}, "Zn 3d": {"electrons_per_atom": 10.0, "centre_eV": -5.7, "lower_mark_eV": -5.9, "upper_mark_eV": -5.0}, "H 1s": {"electrons_per_atom": 1.6, "centre_eV": -1.41, "lower_mark_eV": -5.3, "upper_mark_eV": -0.2}}, "shares_within_0.3_eV_of_the_valence_band_top_percent": {"H 1s": 83, "the rest": 17}, "shares_within_0.3_eV_of_the_conduction_band_bottom_percent": {"H 1s": 4, "the rest": 96}, "shares_of_the_highest_filled_state_percent": {"H 1s": 86, "the rest": 14}, "shares_of_the_lowest_empty_state_percent": {"H 1s": 3, "the rest": 97}}, "structure": {"cell": {"a": 12.31, "b": 6.064, "c": 8.736, "beta": 120.96}, "sites": [["Cs", "2a", 0, 0, 0], ["Cs", "2a", 0.2243, 0, 0.7752], ["Cs", "2a", 0.422, 0, 0.4827], ["Cs", "2a", 0.6805, 0, 0.3572], ["Zn", "2a", 0.6904, 0, 0.9768], ["H", "2a", 0.1596, 0, 0.4003], ["H", "2a", 0.54, 0, 0.9263], ["H", "2a", 0.6992, 0, 0.7934], ["H", "2a", 0.9418, 0, 0.6197], ["H", "4b", 0.26, 0.2772, 0.0962]], "relaxed_in": "r²SCAN+rVV10", "starting_structure": "a calculated one from the Alexandria database"}, "ground_state": {"method": "r²SCAN+rVV10", "program": "our DFT code", "energy_above_hull_meV_per_atom": 57, "magnetic_order": "none"}, "notes_on_the_results": {"notes": ["The highest energy at which Cs 5p holds most of the states is −7.94 eV, and the next band begins 2.00 eV above that.", "The rest of the states lies in shells that aren't named, such as most elements' outer s, or in no orbital, as between the atoms. At the conduction-band bottom it is so large that the named shells are a poor description. Most metals' empty p shells aren't projected on, so their neighbours' counts and shares take in part of that weight."]}, "run_times": {"this_property": ["Our DFT code, r²SCAN+rVV10 single point with density of states (11 atoms, 5×5×5 k-mesh, 11×11×11 k-mesh for the density of states): 91 s on 16 vCPUs (Intel Xeon)."]}}